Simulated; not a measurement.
{"film": "amorphous In–Zn oxide (In:Zn = 1:5)", "defect": "an oxygen vacancy", "method": "Plane-wave PAW DFT in VASP 6.6.1, with the potentials In_d, Ga_d_GW, Zn, O and H, at 450 eV, in a periodic amorphous cell of about 72 metal atoms, made self-consistent at the one k-point (¼, ¼, ¼). Each run begins with a rough one in PBEsol, which in a charged cell gives a BRMIX warning, as it starts from neutral atoms. Every run is a single point at a structure that r²SCAN relaxed in our DFT code, in a cell that a learned potential had quenched. A defect's structure is a minimum from a search about one site. It needn't be the lowest there, nor its charge the stable one. The cell has one defect for about 100 O, and a uniform background cancels any charge. Its O are matched to the perfect film's by the least movement, which also names any vacant site, and a distance from the defect is from the nearest of that site and its H. r²SCAN and LAK are meta-GGAs, and HSE06 is a screened hybrid. A quadrupole coupling, as NMR sees it, is C_Q = eQV_zz/h, where V_zz is the largest principal value in size of the electric field gradient at the nucleus, with the atoms at rest and no spin. η is that tensor's asymmetry, from 0 to 1, and near 1 the sign of C_Q means little. Q is 2.85783 for ²H, −25.58 for ¹⁷O, 772 for ¹¹⁵In, 107 for ⁷¹Ga and 122 for ⁶⁷Zn, in mb (Pyykkö, Mol. Phys. 116, 1328, 2018), the last good to 8%. The cores are frozen, so their polarisation is left out. The atoms described are any H, any hydroxyl's O, the nearest metal to any H on metal and, where electrons are trapped, the nearby metal or pair of metals whose spheres gain most s electrons in r²SCAN. Beside an H, those must also match the metals that hold the electrons in our DFT code. If that leaves no O or no metal, the most changed one is added, which is that within 4 Å whose 1s level the defect moves most, up or down. In, Ga and Zn count as bonded to O within 2.65, 2.35 and 2.5 Å, and to H within 2.45, 2.2 and 2.25, and H to O within 1.3.", "film's_making": "The film is modelled by 6 cubic, periodic and stoichiometric cells of 150 atoms, with no surface and no hydrogen of their own. A learned potential cooled each from a melt, at 30 K/ps from 1,900 to 700 K, at no pressure. Most compositions were cooled more slowly, but those like this one then tend to crystallise. 2 more of this film's cells were dropped for beginning to crystallise. r²SCAN relaxed the cells to zero pressure, though a cube keeps a shear stress of about 1 GPa, and aged them: it put a vacancy (neutral, and +2) or a proton at each O, or a hydride beside each metal atom, relaxed, undid that and relaxed again, and kept any form that was over 0.04 eV lower with no O–O or metal–metal bond. A wider search can still find lower ones. A sputtered or ALD film isn't made so, and its structure may differ.", "known_errors": "Against PySCF's r²SCAN with all electrons in 11 small molecules, the gradients at In, Ga and Zn were on average 10 to 12% too small with the usual potentials, and 2 to 4% with semicore ones, which free the next s and p shells. With either they were about 4% too small at O, and 3% too large at H. In four cells of amorphous InGaZnO₄, semicore potentials raised In's by 10%, Ga's by 9% and Zn's by 4%. No value here is corrected for that. In five defects' cells with the usual potentials, a cutoff of 600 eV or four k-points moved an element's in r²SCAN by under 1% on average. No larger cell was tried, and no second code has repeated a film.", "lab_check": "Against seven measured couplings of Zn, Ga and O in crystalline oxides and hydroxides, r²SCAN's median miss was 20%, which misses our bar of 15%, LAK's 20% and HSE06's 18%. r²SCAN's were 20 to 26% too small at three Ga, 43% at the one Zn, and up to 17% too large at three O. With semicore potentials, which we tried afterwards, its median miss was 18%. We found none at In or H, or in a film.", "series": "Quadrupole couplings: oxygen vacancies in amorphous In–Zn oxide (In:Zn = 1:5)", "cell": {"name": "cell 5, site 98", "atoms_with_no_defect": "In12 Zn60 O78", "side_Å": 12.18, "film's_density_g/cm³": 5.92}, "charge": "+2", "metals_about_the_vacant_site_in_the_perfect_film": "Zn4", "atoms_within_4_Å_of_the_defect_or_described_below,_by_their_numbers_in_this_cell,_xyz_in_Å": "the vacant site: 0.00 0.00 0.00; Zn 61: -0.18 0.77 -1.89; Zn 47: -0.71 1.62 1.10; Zn 52: 2.24 -0.21 -0.10; O 144: 1.30 -1.90 0.22; O 100: -0.63 2.27 -0.68; Zn 69: -0.67 -2.35 0.31; O 79: 1.56 -0.18 -1.95; O 83: -1.94 0.16 -2.37; O 135: -0.55 -2.47 -1.87; O 89: 0.68 2.15 2.31; Zn 28: -3.09 -0.56 -0.95; O 129: -2.39 1.29 1.92; O 73: -0.88 -2.46 2.27; In 4: 1.55 -2.43 -1.92; O 139: -2.72 -2.17 0.22; O 124: 3.43 0.83 0.87; O 130: 1.82 -1.25 3.03; Zn 49: -2.51 2.43 -1.38; Zn 56: 2.09 -2.74 1.85; O 91: 0.43 2.08 -3.28; Zn 67: -1.29 -1.53 -3.38; Zn 20: 2.64 1.91 2.29", "about_this_form": ["The film doesn't go back once this defect is undone, so its changes include a lasting rearrangement."], "nuclei": [{"nucleus": "¹⁷O of atom 100", "is": "the most changed O within 4 Å", "neighbours_(and_how_many_O_each_metal_has)": "Zn at 1.90 Å (3 O), Zn at 1.98 Å (4 O), Zn at 2.02 Å (4 O), In at 2.44 Å (6 O)", "from_the_defect_Å": 2.45, "in_the_perfect_film": "Zn at 2.04 Å (4 O), Zn at 2.06 Å (4 O), Zn at 2.07 Å (4 O), In at 2.36 Å (6 O), In at 2.52 Å (6 O)", "moved_from_there_Å": 0.48, "in_the_perfect_film_in_r²SCAN": {"C_Q_MHz": -0.98, "η": 0.72}, "C_Q_MHz": {"r²SCAN": -1.68, "LAK": -1.65, "HSE06": -1.71}, "η": {"r²SCAN": 0.63, "LAK": 0.62, "HSE06": 0.63}}, {"nucleus": "⁶⁷Zn of atom 47", "is": "the most changed metal within 4 Å", "neighbours": "O at 1.90, 1.90 and 1.91 Å; nearest metal Zn at 2.74 Å", "from_the_defect_Å": 2.08, "in_the_perfect_film": "O at 1.94, 1.95, 1.97 and 2.07 Å; nearest metal Zn at 2.76 Å", "moved_from_there_Å": 0.16, "in_the_perfect_film_in_r²SCAN": {"C_Q_MHz": 14.7, "η": 0.69}, "C_Q_MHz": {"r²SCAN": 52.0, "LAK": 53.0, "HSE06": 52.8}, "η": {"r²SCAN": 0.07, "LAK": 0.06, "HSE06": 0.07}}], "other_atoms_within_4_Å": {"columns": "the atom (and its neighbours), its distance from the defect in Å, C_Q in MHz in the perfect film in r²SCAN, the same here in r²SCAN, LAK and HSE06, and η here in r²SCAN", "rows": ["Zn 61 (4 O) 2.05 23.1 18.0 18.4 18.5 0.72", "Zn 52 (3 O, was 4 O) 2.25 -23.5 48.7 49.6 49.6 0.58", "O 144 (InZn3, was InZn4) 2.31 -1.55 -2.09 -2.00 -2.09 0.70", "Zn 69 (4 O, was 5 O) 2.46 17.9 41.0 42.1 41.4 0.10", "O 79 (In2Zn2) 2.50 -2.67 3.15 2.97 3.25 0.22", "O 83 (Zn4) 3.06 1.11 1.71 1.70 1.72 0.72", "O 135 (InZn3) 3.15 -1.69 -1.95 -1.91 -1.92 0.55", "O 89 (Zn4) 3.22 2.14 -2.21 -2.08 -2.30 0.36", "Zn 28 (4 O) 3.28 16.4 12.7 13.0 13.1 0.97", "O 129 (Zn4) 3.33 -2.57 2.88 2.87 -3.01 1.00", "O 73 (Zn4) 3.46 -3.16 -2.94 -2.79 -3.05 0.05", "In 4 (6 O) 3.47 192 213 212 224 0.95", "O 139 (Zn5, was Zn4) 3.49 -2.54 -2.84 -2.81 -2.89 0.87", "O 124 (Zn4) 3.63 -2.35 -2.65 -2.55 -2.68 0.59", "O 130 (InZn2) 3.75 -3.81 4.26 3.94 4.43 0.84", "Zn 49 (4 O) 3.76 17.8 17.2 17.6 17.5 0.16", "Zn 56 (4 O, was 5 O) 3.91 -18.1 21.4 21.8 21.8 0.83", "O 91 (In2Zn2) 3.91 2.24 2.61 2.47 2.76 0.52", "Zn 67 (4 O) 3.93 -25.8 -26.8 -27.1 -28.1 0.24", "Zn 20 (4 O) 3.98 10.5 7.4 7.5 7.6 0.41"]}, "run_times": ["r²SCAN ground state, with core levels and field gradients, in VASP, 2 runs (149 to 150 atoms): 361 to 380 s each on 16 vCPUs (Intel Xeon).", "LAK ground state, with core levels and field gradients, in VASP (149 atoms): 336 s on 16 vCPUs (Intel Xeon).", "HSE06 ground state, with core levels and field gradients, in VASP (149 atoms): 2,361 s on 16 vCPUs (AMD EPYC)."]}